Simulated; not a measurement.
{"formula": "Bi2W2O9", "space_group": "Pbcn", "property": "point defect", "of": {"defect": "Bi on W's site"}, "method": {"name": "HSE06 supercell at one k-point, with the atoms held where r²SCAN left them after a search in PBEsol, and corrected for its size", "program": "VASP 6.6.1, with our DFT code for the band gap and the permittivities, and pydefect 0.10.1 for the correction", "known_error": "This sort of defect wasn't checked systematically, but donors' levels deeper than 0.1 eV were 0.3 eV from measured ones on average, and anion vacancies' 0.5 eV; it binds localised holes less deeply than our study in r²SCAN, by up to 2 eV in the widest gaps."}, "notes": ["Charges from +3 to −1 were calculated, in a supercell of 208 atoms whose images lie 10.9 Å apart. There, at one mean-value k-point, away from Γ, VASP relaxed 15 defect structures with PBEsol, and then, with r²SCAN, the best at each charge that the defect held. A relaxation stops, often at its first step in the second functional, once it is predicted to gain under 4 meV more in the first or 8 meV in the second, and that gain is counted. One that runs out of steps may have up to 50 meV left. The size correction (after Kumagai and Oba) uses a static permittivity of 31 to 56 by axis.", "No charge more negative than −1 was calculated, so any level at which this Bi takes electrons into its own s shell is missing. Only the nearest neighbours are listed, so longer bonds may be left out.", "In such a compound of Bi and W, HSE06's gap may be too wide as well as too narrow, and the levels' depths err with it."], "caution": "Some of these results are doubtful; see the notes after them.", "structure": {"cell": {"a": 23.837, "b": 5.437, "c": 5.458}, "sites": [["Bi", "8d", 0.1963, 0.2282, 0.134], ["W", "8d", 0.0764, 0.2543, 0.6666], ["O", "4c", 0, 0.6911, 0.25], ["O", "8d", 0.0655, 0.0423, 0.4256], ["O", "8d", 0.0879, 0.4695, 0.9937], ["O", "8d", 0.1514, 0.1809, 0.7269], ["O", "8d", 0.2498, 0.0121, 0.414]], "relaxed_in": "r²SCAN", "starting_structure": "a measured one from the Crystallography Open Database"}, "values": {"host_band_gap_eV": 3.57, "stable_charges": null, "transition_levels": [{"charges": "+2/-1", "above_valence_band_eV": null, "below_conduction_band_eV": null}]}, "ground_state": {"method": "r²SCAN", "program": "our DFT code", "energy_above_hull_meV_per_atom": 0, "magnetic_order": "none"}, "notes_on_the_results": {"notes": ["VASP then ran HSE06 on four of the defect's structures and on the perfect cell, with the atoms held. Those are the states that were stable in r²SCAN or might become so, and the hybrid hasn't tested any other charge. The valence-band top is the perfect cell's highest level, moved by r²SCAN's step from its k-point to the true top, and the gap of 3.6 eV is HSE06's by our DFT code. These values leave out spin–orbit coupling, which narrows the ground state's gap by 0.09 eV.", "The study in r²SCAN has these doubts. The closed shell at a charge of +1 came out unstable beside a stable open one, from whose structure it wasn't started. So a lower form or spin of it may have been missed, and its energy and levels aren't settled. A separate search, for the crystal's doping limits, found this defect lower, with a formation energy at the valence-band top of 6.80 eV at a charge of −2 and 8.69 eV at −3. So which charges are stable isn't settled, nor is any level or energy that this undercuts. By this method a hole also traps itself in the perfect crystal, by 0.37 eV, so no more than the rest of its depth binds it to the defect. The hybrid ran only on its structures, so a level beside a charge of +1, −2 and −3 isn't settled here either.", "As the Fermi level rises through the gap, the defect's charge seems to go from +2 to −1. (+2/−1) isn't settled, and came out 0.66 eV above the valence-band top and 2.91 eV below the conduction-band bottom. It takes more than one electron at once (negative U), and there the charge +1 lies 0.42 eV higher and 0 lies 0.10 eV higher.", "Counting from the valence-band top, the study from r²SCAN's energies, in the same gap, has (+2/0) at 0.46 eV; (0/−1) at 0.70 eV. That study's energy at a charge of 0 isn't plain r²SCAN's, whose self-interaction tends to spread a carrier. The trapped hole's energy is taken from its orbital, as calculated in the same structure without that carrier. Not all of that study's levels are settled.", "At a charge of −1, it has 6 O at 2.04 to 2.21 Å, where W had 6 O at 1.77 to 2.16 Å. At a charge of +2, with one unpaired electron and 93% of the atoms' spin on two O, it has 6 O at 2.00 to 2.39 Å, where W had 6 O at 1.77 to 2.16 Å, and lies 0.7 Å off the site, and one O atom has moved 1.1 Å off its site, and two O have formed a bond of 1.37 Å.", "At a charge of +2, HSE06 leaves a force of 1.3 eV/Å, net of any in the perfect cell, on an atom, so that state might gain up to some tenths of an eV by relaxing. With self-interaction taken out, the study in r²SCAN traps a hole 0.70 eV from the valence-band top, at a charge of 0. Methods can differ by half an eV or more on such a carrier, even on one structure.", "The remaining notes are on the crystal's structure and ground state.", "Without spin–orbit coupling, a wide gap in r²SCAN of an oxide of Bi is typically within about 10% of the measured edge of absorption."]}, "run_times": {"this_property": ["Our DFT code, r²SCAN single point (52 atoms, 18 k-points): 34 s on 4 vCPUs (AMD EPYC).", "Our DFT code, HSE06 single point with band energies (52 atoms, 18 k-points, bands at 4 k-points): 5.3 min on 32 vCPUs (AMD EPYC).", "Our DFT code, r²SCAN single point with band energies (52 atoms, 30 k-points, bands at 4 k-points): 18 s on 16 vCPUs (AMD EPYC).", "Our DFT code, r²SCAN DFPT Γ-point phonons, permittivity and Born charges with their ground state (52 atoms, 24 k-points, further k-points of its own for the field's response): 6.8 min on 16 vCPUs (AMD EPYC).", "pydefect, finite-size charge corrections, 30 runs: 2 to 16 s each on 4 vCPUs, summing to 2.4 min.", "Its runs, timed or not, include those on the perfect crystal, and the semilocal search for the defect's structures."]}}